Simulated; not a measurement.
{"formula": "HfTi2As", "space_group": "Cmcm", "property": "Bader charges", "method": {"name": "r²SCAN, with Bader's analysis of the density", "program": "our DFT code", "known_error": "In our tests on over 100 crystals, our DFT code's and VASP's mean charges of an element differed by 0.01 e in the median, and by about 0.3 e at most, in perchlorates, where our DFT code's match a calculation with all the electrons."}, "notes": ["A Bader charge is not an oxidation state: in a salt it's usually smaller, and in an alloy it also counts how the atoms share the space.", "Our own script averages the atoms' charges, and gives any maximum of the density on a bond between two like atoms of a non-metal or metalloid to those atoms.", "Electrons between the atoms, as in an electride, count as an atom's unless the density has a maximum there.", "The values leave out spin–orbit coupling."], "caution": "The crystal's structure or ground state is in some doubt; see the notes after the results.", "structure": {"cell": {"a": 3.514, "b": 9.989, "c": 7.982}, "sites": [["Hf", "4c", 0, 0.0552, 0.25], ["Ti", "8f", 0, 0.3621, 0.0401], ["As", "4c", 0, 0.7705, 0.25]], "relaxed_in": "r²SCAN", "starting_structure": "a calculated one from the Alexandria database"}, "values": {"mean_charges_e": {"Hf": 0.71, "Ti": 0.65, "As": -2.01}, "mean_basin_volumes_Å3": {"Hf": 18.8, "Ti": 14.1, "As": 23.0}}, "ground_state": {"method": "r²SCAN", "program": "our DFT code", "energy_above_hull_meV_per_atom": 0, "magnetic_order": "antiferromagnetic", "kind_of_order_is_decided_in_this_method": false}, "notes_on_the_results": {"notes": ["The remaining notes are on the crystal's structure and ground state.", "The magnetic order is undecided, since the lowest states are too close to rank with confidence. Only some starts reach its moments, and DFT often gives such a metal moments that the real one lacks, so this one's may not be real."]}, "run_times": {"this_property": ["Our DFT code, r²SCAN single point with Bader charges (16 atoms, 400 k-points, spin-polarised): 1.8 min on 16 vCPUs (AMD EPYC)."]}}